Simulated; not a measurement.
{"formula": "NaCeNiSe3", "space_group": "P2_1/m", "property": "relaxed structure and formation energy", "method": {"name": "r²SCAN+rVV10", "program": "dft", "known_error": "On compounds with a large volume per atom in our tests, it missed measured formation enthalpies by 0.06 eV per atom and volumes by 1.7% on average. Its competing phases and elements may have used any of our builds. Put on one zero, their energies agreed within 0.13 meV per atom in nine of ten, but about one magnetic run in fifty ended in another state."}, "notes": ["A learned potential took the relaxation's first steps, and DFT finished it. No distortion of lower symmetry was looked for, except any that an order of spins or orbitals brings, so the crystal may be unstable against one.", "The hull is built from a list of measured and predicted phases of these elements, in the same method. Most of those were relaxed by a learned potential and then loosely by DFT, which in a few left the potential's cell as it was.", "In our tests the cohesive energies of 22 transition metals missed by 0.4 eV per atom on average, and a compound carries its elements' errors in proportion.", "The states at the Fermi level are averaged over about 0.1 eV.", "A label such as Se1 counts that element's sites, in the structure's order.", "Our list of phases has no other structure of this formula, so none was compared.", "r²SCAN leaves the 4f electron of trivalent Ce at the Fermi level, which can make an insulator a metal. A partly filled 4f shell has several states in r²SCAN, and a calculation can end in one that is up to 0.1 eV per atom above the lowest.", "Without a U, r²SCAN+rVV10 can turn an insulating sulfide or selenide with moments into a metal, as r²SCAN did GaV₄S₈ in our tests, though most such metals had no gap in HSE06 either.", "r²SCAN+rVV10 can give a metal moments that are too large, or that the real one lacks, and can choose the wrong order.", "The moment on Ce is the spin alone, without the orbital moment, which opposes the spin and is usually larger."], "caution": "Some of these results are doubtful; see the notes after them.", "structure": {"cell": {"a": 8.401, "b": 4.084, "c": 9.073, "beta": 100.83}, "sites": [["Na", "2e", 0.1772, 0.25, 0.2115], ["Ce", "2e", 0.671, 0.25, 0.1681], ["Ni", "2e", 0.0807, 0.25, 0.5805], ["Se", "2e", 0.0915, 0.25, 0.8484], ["Se", "2e", 0.5774, 0.25, 0.8381], ["Se", "2e", 0.7958, 0.25, 0.4903]], "relaxed_in": "r²SCAN+rVV10", "before_relaxation": {"source": "a calculated one from the Alexandria database", "space_group": "P2_1/m", "cell": {"a": 8.47, "b": 4.073, "c": 9.093, "beta": 102.81}, "sites": [["Na", "2e", 0.1853, 0.25, 0.2233], ["Ce", "2e", 0.6824, 0.25, 0.1692], ["Ni", "2e", 0.0857, 0.25, 0.5778], ["Se", "2e", 0.0921, 0.25, 0.8507], ["Se", "2e", 0.5651, 0.25, 0.8367], ["Se", "2e", 0.7997, 0.25, 0.4891]]}}, "values": {"formation_energy_eV_per_atom": -1.31, "energy_above_hull_meV_per_atom": 109, "cohesive_energy_eV_per_atom": 4.39, "band_gap_eV": 0.0, "states_at_fermi_level_per_eV_per_atom": 0.97, "unenhanced_sommerfeld_coefficient_mJ_per_K2_per_mol_of_atoms": 2.28, "density_g_per_cm3": 4.98, "volume_Å3_per_atom": 25.48, "magnetic_order": "ferromagnetic", "kind_of_order_is_decided_in_this_method": false, "net_moment_μB_per_formula_unit": 2.2, "dimensions_of_bonding": 3, "is_polar": false, "nearest_neighbours_Å": {"Ni–Se": 2.38, "Ce–Se": 2.88, "Na–Se": 3.0}, "neighbours": {"Na": "7 Se at 3.00 to 3.36 Å", "Ce": "6 Se (2 at 2.88, 3 at 2.91 and 1 at 2.95 Å) [CeSe₆ octahedron, angles 86 to 98°]", "Ni": "4 Se (1 at 2.38, 1 at 2.42 and 2 at 2.43 Å) and 2 Ni at 2.72 Å [NiSe₄ tetrahedron, angles 101 to 114°]", "Se1": "1 Ni at 2.42 Å, 2 Ce at 2.88 Å and 3 Na (2 at 3.02 and 1 at 3.24 Å)", "Se2": "3 Ce (2 at 2.91 and 1 at 2.95 Å) and 2 Na at 3.00 Å", "Se3": "3 Ni (1 at 2.38 and 2 at 2.43 Å), 1 Ce at 2.91 Å and 2 Na at 3.36 Å"}, "shortest_distances_of_other_pairs_Å": {"Ce–Ni": 3.45, "Na–Ni": 3.59}, "lowest_mixture_of_other_formulas": [{"formula": "NaCeSe2", "space_group": "R-3m", "share_of_atoms": 0.667, "formation_energy_eV_per_atom": -1.948, "structure_is_from": "the Materials Project"}, {"formula": "NiSe", "space_group": "P6_3/mmc", "share_of_atoms": 0.333, "formation_energy_eV_per_atom": -0.36, "structure_is_from": "the Materials Project"}], "energy_above_that_mixture_meV_per_atom": 109}, "notes_on_the_results": {"notes": ["Another state ties with parallel spins, which are shown by convention.", "Through its 7 Se, Na shares faces with 2 Na, edges with 2 Na, 4 Ce and 3 Ni, and corners with 6 Ce and 3 Ni. Through its 6 Se, Ce shares edges with 4 Na, 4 Ce and 2 Ni, and corners with 6 Na and 1 Ni. Through its 4 Se, Ni shares edges with 3 Na, 2 Ce and 2 Ni, and corners with 3 Na, 1 Ce and 2 Ni (Ni–Se–Ni 114°).", "The formation energy is relative to bcc Na, fcc Ce, ferromagnetic fcc Ni and trigonal Se.", "The magnetic order is undecided, since the lowest states are too close to rank with confidence."]}, "run_times": {"relaxation_and_ground_state": ["The learned potential PET-OMat, first guess at the structure, which DFT may not use (12 atoms): 10 s on 4 vCPUs (AMD EPYC).", "r²SCAN+rVV10 single point (12 atoms, 36 k-points, spin-polarised): 15 s on 4 vCPUs (Intel Xeon).", "r²SCAN+rVV10 single point, 11 runs: from 8 s (12 atoms, 150 k-points, light settings) to 77 s (24 atoms, 75 k-points, spin-polarised, light settings) on 16 vCPUs (Intel Xeon), summing to 8.4 min.", "r²SCAN+rVV10 relaxation (12 atoms, 144 k-points, spin-polarised, 8 steps): 7.0 min on 16 vCPUs (Intel Xeon).", "r²SCAN+rVV10 relaxation (12 atoms, 294 k-points, spin-polarised, 8 steps): 35 min on 32 vCPUs (Intel Xeon).", "r²SCAN+rVV10 single point, 22 runs (spin-polarised): from 66 s (12 atoms, 150 k-points, light settings) to 23 min (12 atoms, 294 k-points) on 16 vCPUs (Intel Xeon), summing to 2.0 h.", "r²SCAN+rVV10 single point (24 atoms, 144 k-points, spin-polarised): 11 min on 32 vCPUs (Intel Xeon).", "r²SCAN+rVV10 relaxation, with its SCF unconverged (12 atoms, 294 k-points, spin-polarised): 5.8 min on 16 vCPUs (Intel Xeon).", "r²SCAN+rVV10 relaxation (12 atoms, 140 k-points, 6 steps): 28 s on 16 vCPUs (Intel Xeon).", "r²SCAN+rVV10 single point, with its SCF unconverged (24 atoms, 144 k-points, spin-polarised): 15 min on 16 vCPUs (Intel Xeon).", "r²SCAN+rVV10 single point with band energies, 2 runs (12 atoms, 288 k-points, spin-polarised): 3.1 min (bands at 32 k-points) and 3.9 min (bands at 213 k-points) on 16 vCPUs (Intel Xeon).", "Together these used 69 vCPU-hours."]}}